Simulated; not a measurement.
{"formula": "Rb2PdBr6", "space_group": "Fm-3m", "property": "large polarons", "method": {"name": "r²SCAN+rVV10, by Fröhlich's model and Feynman's solution of it, from the band masses, the Born charges and the vibrations at Γ, with the response to a field in r²SCAN", "program": "dft", "known_error": "In our tests on six simple semiconductors and halides, the electrons' coupling lay within 20% of the value that follows from measurements in five (listed by Devreese, arXiv:cond-mat/0004497) and was half of it in CuCl (whose measured phonon we took from memory), and holes, edges of d or f bands and compounds of Pb, Bi or Po weren't tested."}, "notes": ["Spin–orbit coupling is left out. Where an edge is made of the levels of Br, other than s levels, it can change that carrier's mass severalfold, and the other values change with the mass.", "Masses are in electron masses, at the polar phonons' energy from each band edge, and α is the Fröhlich coupling. The model leaves out short-range forces, which can trap a carrier whatever its α."], "caution": "Some of these results are doubtful; see the notes after them.", "values": {"electron_frohlich_coupling": 1.57, "electron_polaron_binding_meV": 18, "electron_polaron_mass_m_e": 0.56, "hole_frohlich_coupling": 2.92, "hole_polaron_binding_meV": 34, "hole_polaron_mass_m_e": 2.6, "mean_longitudinal_polar_phonon_meV": 11}, "structure": {"cell": {"a": 10.308}, "sites": [["Rb", "8c", 0.25, 0.25, 0.25], ["Pd", "4a", 0, 0, 0], ["Br", "24e", 0.241, 0, 0]], "relaxed_in": "r²SCAN+rVV10", "starting_structure": "a calculated one from the Materials Project"}, "ground_state": {"method": "r²SCAN+rVV10", "program": "dft", "energy_above_hull_meV_per_atom": 0, "magnetic_order": "none"}, "notes_on_the_results": {"notes": ["ε∞ is 4.95 and ε₀ is 7.50, and 1/ε∞ − 1/ε₀, as a mean over directions, is 0.0685. The longitudinal polar modes that screen most lie between 10 and 15 meV.", "Electrons, at X: the conductivity mass is 0.42, and α uses ⟨√m⟩² = 0.42. Summed over the polar modes, α is 1.57, and with a mean phonon of 11 meV the length √(ħ/2mω) is 28.3 Å. The polaron is bound by 18.1 meV, and its mass is 0.56.", "Holes, at Γ: the conductivity mass is 1.4, and α uses ⟨√m⟩² = 1.5, over 3 bands. Summed over the polar modes, α is 2.92, and with a mean phonon of 11 meV the length √(ħ/2mω) is 15.2 Å. The polaron is bound by 34.3 meV, and its mass is 2.6. The bands' mixing, which is left out, would make the polaron heavier. By direction and band, the masses run from about 0.70 to 13 or more, so one mass stands for them only roughly. At 0.61 Å⁻¹ from this edge the band is still within 0.03 eV of it, where even the heaviest fitted mass would put it 0.11 eV away. So the band is flatter along that way than the model takes it to be, or has another valley there, and these carriers' values are rough.", "With so narrow a calculated gap, ε∞ and a light band's mass can be far off, and the polarons' values with them.", "The remaining notes are on the crystal's structure and ground state.", "In our tests on compounds of Rh, Ir, Pd, Pt or Au with oxygen or a halogen, so narrow a gap in r²SCAN+rVV10 was typically 45 to 65% narrower than HSE06's, which may itself be too wide."]}, "run_times": {"this_property": ["r²SCAN+rVV10 finite-difference Γ-point phonons with their ground state (9 atoms, 5×5×5 k-mesh): 19 s on 16 vCPUs (AMD EPYC).", "r²SCAN DFPT permittivity and Born charges with their ground state (9 atoms, 5×5×5 k-mesh, further k-points of its own for the field's response): 14 s on 16 vCPUs (AMD EPYC).", "r²SCAN+rVV10 single point with band energies (9 atoms, 5×5×5 k-mesh, bands at 56 k-points): 5 s on 16 vCPUs (AMD EPYC).", "r²SCAN+rVV10 single point with band energies (9 atoms, 5×5×5 k-mesh, bands at 49 k-points): 14 s on 4 vCPUs (AMD EPYC).", "Together these used 11 vCPU-minutes."]}}